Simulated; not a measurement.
{"formula": "Cs2RbMn2Br7", "space_group": "I4/mmm", "property": "relaxed structure and formation energy", "method": {"name": "r²SCAN+U+rVV10 (U = 1.7 eV on Mn)", "program": "dft", "known_error": "On oxides and halides with a U in our tests, it missed measured formation enthalpies by 0.03 eV per atom and volumes by 2% on average. Its competing phases and elements may have used any of our builds. Put on one zero, their energies agreed within 0.13 meV per atom in nine of ten, but about one magnetic run in fifty ended in another state."}, "notes": ["A learned potential took the relaxation's first steps, and DFT finished it. No distortion of lower symmetry was looked for, except any that an order of spins or orbitals brings, so the crystal may be unstable against one.", "The hull is built from a list of measured and predicted phases of these elements, in the same method. Most of those were relaxed by a learned potential and then loosely by DFT, which in a few left the potential's cell as it was.", "The energies of the metals with a U, and of O₂, F₂ and Cl₂, each have a shift that is fitted to measured formation enthalpies.", "A label such as Br1 counts that element's sites, in the structure's order.", "The formation energy is relative to bcc Cs, bcc Rb, Mn's fitted energy and solid Br₂.", "Our list of phases has no other structure of this formula, so none was compared.", "Its gap is called direct or indirect in the zone of the magnetic cell, which is twice as large as the crystal's primitive cell and folds its bands.", "In our tests on five chlorides and bromides, the gap in r²SCAN with a U was up to 1.5 eV too narrow.", "r²SCAN+U+rVV10 can choose the wrong magnetic order, or give one to a crystal that really has none."], "values": {"formation_energy_eV_per_atom": -1.676, "energy_above_hull_meV_per_atom": 24, "band_gap_eV": 3.84, "gap_is_direct": false, "least_direct_gap_eV": 4.02, "density_g_per_cm3": 4.2, "volume_Å3_per_atom": 33.61, "magnetic_order": "antiferromagnetic", "kind_of_order_is_decided_in_this_method": true, "net_moment_μB_per_formula_unit": 0.0, "dimensions_of_bonding": 3, "is_polar": false, "nearest_neighbours_Å": {"Mn–Br": 2.65, "Cs–Br": 3.59, "Rb–Br": 3.71}, "neighbours": {"Cs": "9 Br (1 at 3.59, 4 at 3.67 and 4 at 3.80 Å)", "Rb": "12 Br (8 at 3.71 and 4 at 3.79 Å) [RbBr₁₂ cuboctahedron]", "Mn": "6 Br (1 at 2.65, 4 at 2.68 and 1 at 2.71 Å) [MnBr₆ octahedron, angles 87 to 93°]", "Br1": "2 Mn at 2.71 Å (180° apart) and 4 Rb at 3.79 Å", "Br2": "1 Mn at 2.65 Å and 5 Cs (1 at 3.59 and 4 at 3.80 Å)", "Br3": "2 Mn at 2.68 Å (174° apart), 2 Cs at 3.67 Å and 2 Rb at 3.71 Å"}, "lowest_mixture_of_other_formulas": [{"formula": "CsMnBr3", "space_group": "P6_3/mmc", "share_of_atoms": 0.833, "formation_energy_eV_per_atom": -1.643, "structure_is_from": "the Materials Project"}, {"formula": "RbBr", "space_group": "Pm-3m", "share_of_atoms": 0.167, "formation_energy_eV_per_atom": -1.985, "structure_is_from": "the Materials Project"}], "energy_above_that_mixture_meV_per_atom": 24}, "structure": {"cell": {"a": 5.361, "c": 28.07}, "sites": [["Cs", "4e", 0, 0, 0.1809], ["Rb", "2a", 0, 0, 0], ["Mn", "4e", 0, 0, 0.4033], ["Br", "2b", 0, 0, 0.5], ["Br", "4e", 0, 0, 0.3089], ["Br", "8g", 0, 0.5, 0.0916]], "relaxed_in": "r²SCAN+U+rVV10 (U = 1.7 eV on Mn)", "before_relaxation": {"source": "a calculated one from the Alexandria database", "space_group": "I4/mmm", "cell": {"a": 5.45, "c": 28.537}, "sites": [["Cs", "4e", 0, 0, 0.1805], ["Rb", "2a", 0, 0, 0], ["Mn", "4e", 0, 0, 0.4043], ["Br", "2b", 0, 0, 0.5], ["Br", "4e", 0, 0, 0.3116], ["Br", "8g", 0, 0.5, 0.0916]]}}, "notes_on_the_results": {"notes": ["Through its 6 Br, Mn shares corners with 5 Mn (Mn–Br–Mn 174 to 180°). That count leaves out Cs and Rb.", "The RbBr in the mixture lies 3 meV per atom below its usual form, which is in space group Fm-3m (COD 9009737).", "Occupations of the d shells' natural orbitals, out of 1 for each spin, with U = 1.7 eV on Mn: Mn, majority 1.00 × 3, 0.99 × 2 and minority 0.10 × 2, 0.03 × 3."]}, "run_times": {"relaxation_and_ground_state": ["The learned potential PET-OMat, first guess at the structure, which DFT may not use (12 atoms): 8 s on 4 vCPUs (AMD EPYC).", "r²SCAN+U+rVV10 single point, 7 runs (spin-polarised): from 15 s (12 atoms, 25 k-points, light settings) to 43 s (24 atoms, 16 k-points, light settings) on 4 vCPUs (Intel Xeon), summing to 2.9 min.", "r²SCAN+U+rVV10 single point, 6 runs (spin-polarised): from 15 s (24 atoms, 16 k-points, light settings) to 34 s (24 atoms, 32 k-points, light settings) on 16 vCPUs (Intel Xeon), summing to 2.1 min.", "r²SCAN+U+rVV10 relaxation (12 atoms, 25 k-points, spin-polarised, 5 steps): 7 s on 16 vCPUs (AMD EPYC).", "r²SCAN+U+rVV10 single point with band energies, 3 runs (24 atoms, 48 k-points, spin-polarised): from 10 s (bands at 10 k-points) to 42 s (bands at 28 k-points) on 16 vCPUs, summing to 87 s.", "Together these used 71 vCPU-minutes."]}}